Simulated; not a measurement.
{"formula": "Mg5Au4Sn", "space_group": "P4/mmm", "property": "Bader charges", "method": {"name": "r²SCAN, with Bader's analysis of the density", "program": "our DFT code", "known_error": "In our tests on over 100 crystals, our DFT code's and VASP's mean charges of an element differed by 0.01 e in the median, and by about 0.3 e at most, in perchlorates, where our DFT code's match a calculation with all the electrons."}, "notes": ["Sites are numbered by element in the order of the structure's list, and are given only where an element's atoms differ by 0.05 e or more.", "A Bader charge is not an oxidation state: in a salt it's usually smaller, and in an alloy it also counts how the atoms share the space.", "Our own script averages the atoms' charges, and gives any maximum of the density on a bond between two like atoms of a non-metal or metalloid to those atoms.", "Electrons between the atoms, as in an electride, count as an atom's unless the density has a maximum there.", "The values leave out spin–orbit coupling."], "values": {"mean_charges_e": {"Mg": 1.6, "Au": -1.72, "Sn": -1.13}, "charges_of_unlike_sites_e": {"Au1": -1.63, "Au2": -1.81}, "mean_basin_volumes_Å3": {"Mg": 6.0, "Au": 30.3, "Sn": 36.1}}, "structure": {"cell": {"a": 3.289, "c": 17.306}, "sites": [["Mg", "1a", 0, 0, 0], ["Mg", "2g", 0, 0, 0.1866], ["Mg", "2g", 0, 0, 0.3724], ["Au", "2h", 0.5, 0.5, 0.0936], ["Au", "2h", 0.5, 0.5, 0.2808], ["Sn", "1d", 0.5, 0.5, 0.5]], "relaxed_in": "r²SCAN", "starting_structure": "a calculated one from the Alexandria database"}, "ground_state": {"method": "r²SCAN", "program": "our DFT code", "energy_above_hull_meV_per_atom": 37, "magnetic_order": "none"}, "run_times": {"this_property": ["Our DFT code, r²SCAN single point with Bader charges (10 atoms, 484 k-points): 22 s on 4 vCPUs (AMD EPYC)."]}}